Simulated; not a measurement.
{"subject": "A step of wet etching: the Ge–H bond of Ge(GeH₃)₃–H, attacked in water by OH⁻ with N(CH₃)₄⁺, with 3 further water molecules", "context": "The cluster is a free molecule that stands for one site of germanium, with no lattice to hold it. The etchant is met in concentrated TMAH. Clusters and etchants are crossed systematically, so this needn't be a workable etch, and one step's rate isn't a film's etch rate.", "cluster_smiles": "[GeH3][Ge:1]([GeH3])([GeH3])[H:2]", "etchant_smiles": "[OH-:3].C[N+](C)(C)C", "numbered_atoms": "1 is the centre, 2 leaves it, and 3 or an atom like it attacks. Protons on N, O, S and halogens are free to move, so the names are of the starting forms.", "total_charge": 0, "method": {"search": "A learned potential (OrbMol-v2), with a correction for the solvent that we fitted to DFT, searched at random for the complexes, intermediates and saddles, with protons passing directly or by way of the other molecules. It kept only paths on which the named etchant breaks the named bond, though a water may bind the centre too, and which leave the cluster's other bonds whole. So an attack by another of the molecules, on another bond or on a capping group may be faster. Most of that search ran on a quicker network that we taught to copy the potential, which then refined the lowest. All structures are closed shells, so no path by way of radicals, or of the solid's own electrons and holes, was searched.", "structures_and_vibrations": "B3LYP-D4 in PySCF, in a C-PCM continuum of water with SMD's radii (but at least 2 Å for metals), then converged the lowest candidates, followed each saddle downhill to both its ends by relaxations in short steps, and gave the vibrations, by differences of its forces. Its basis is def2-SVP on H to F, and def2-TZVP on heavier atoms without the main groups' f functions, with diffuse functions on N, chalcogens and halogens. Every structure, vibration and energy here is from DFT or beyond. ", "energies": "Final energies are single points by PySCF, in the def2-TZVPD basis with density fitting, in SMD's continuum of water at 25 °C, with SMD18's radii for Br and I and at least 2 Å for each metal. Elements past Kr have def2's scalar-relativistic core potentials, and there is no other relativity, no spin–orbit coupling and no counterpoise correction. The second continuum is C-PCM, with 1.2 times the van der Waals radii (1.32 Å for H, and at least 2.4 Å for metals) and no surface tensions. The values in a vacuum are on the same structures. There most ions with two or more negative charges don't bind their last electrons, which only the basis holds in. CCSD(T) is a composite estimate of its basis limit in a vacuum, with ωB97M-V's solvation energy added: Hartree–Fock in quadruple zeta, MP2's correlation extrapolated from triple and quadruple zeta (both by PySCF), and Psi4's DLPNO-CCSD(T) less its local MP2 in triple zeta, with its normal cut-offs, but for a tight one on pairs and looser ones on triples. The bases are jun-cc-pV(n+d)Z for H, B to F and Al to Cl, cc-pwCVnZ for the d block, and aug-cc-pwCVnZ less its highest diffuse shell for the heavier p block, with core potentials from Cu on. The d block's outer cores and the heavier p block's d shells are correlated, and other cores are frozen. On 14 small reactions of ours, the local approximation was 0.014 eV (0.6% of their mean size) from canonical CCSD(T) on average, and at most 0.04 eV (3%), and bound every complex a little too weakly.", "charges_and_bond_orders": "Charges, Wiberg's bond orders (both in intrinsic atomic orbitals) and frontier levels are ωB97M-V's in SMD. Atoms are numbered by their lines in that point's own structure, and angles are in degrees.", "free_energies": "A free energy adds to each method's energy the zero-point and thermal terms of a rigid rotor and harmonic oscillator, with Grimme's free-rotor entropy for soft modes, at 1 mol/L. Each state is the lowest arrangement that was found for it, with no symmetry number or entropy of conformers, so values are for one bond. Changes of conformer and of hydrogen bonds, the moves of protons away from an intermediate's centre or within the reactants' and products' complexes, and a metal's uptake of water are all taken to be fast.", "barriers_and_rates": "The barrier is the largest rise in free energy along the path, from the separate reactants, their complex, or any intermediate that is reached before that rise's top. B3LYP-D4, with estimated thermal terms, judges which minima off the path are so reached. But where such a minimum seemed deep enough to raise the barrier, and its way in lay within about 30 kJ/mol of that top, ωB97M-V at 25 °C settles it for all methods. Every method's barrier is along the path that is lowest by ωB97M-V, which needn't be its own lowest. Rates are Eyring's, with no tunnelling or recrossing. The continuum is that of pure water at 25 °C at every temperature, which is a rough stand-in for a hot or concentrated bath, and its own entropy is counted in the energy. Bringing molecules together costs a gas's entropy here, so a barrier from the separate reactants probably grows too fast with temperature, by roughly 15 kJ/mol in 100 K, and these rates give no reliable activation energy."}, "known_errors": "These calculations missed their check against measurements, in every method. On 31 measured rates of molecules in water, ωB97M-V's barriers are 13 kJ/mol (17%) off on average, which is over a hundredfold in rate. It orders 49 of 53 clearly different pairs of molecules' rates rightly, but its differences are about as far off as the measured ones are large. Against 19 etch rates of Si, Ge and their compounds, each taken as one site's barrier, it's 27 kJ/mol (30%) off, and orders only 16 of 21 clear pairs rightly, so it doesn't predict selectivities. Its 22 activation energies are 30 kJ/mol (51%) too low on average. No molecule tested an oxidation, fluoride's attack on Si, or any bond of Si or Ge but Si–O, and nothing tested HfO₂, ZrO₂, a low-k film or any III–V compound but AlN. For bonds of Ge, ωB97M-V rightly makes SiGe slower than Si in TMAH, but with a barrier 40 kJ/mol (46%) too high. That of Ge in H₂O₂ is 57 (83%) too high, which wrongly makes it slower than Si there, though it really etches far faster. Water's own path also runs in such a bath, so a barrier above water's doesn't mean that this etchant slows the step. In our own tests, three new searches in place of the one, with an earlier and less thorough way of following them up, moved 102 barriers by 4 kJ/mol (6%) on average, 13 of them by over 10, and by at most 26. Converging and vibrating the structures again in a triple-zeta basis on every atom moved 21 smaller cases' barriers by 1.2 kJ/mol (1.4%) on average, and by at most 4. The forces leave out the grid's response. Adding it, on a finer grid, moved 34 structures' free energies by 0.3 kJ/mol on average (0.4% of a typical barrier), and by at most 3.", "separate_reactants": {"about": "The zero of every level is the cluster alone at 1 mol/L, and the etchant together with its waters at 1 mol/L, each in the continuum. That leaves out the coming together of C₄H₁₂N⁺ and OH⁻ from a dilute bath, whose free energy is +6 kJ/mol by ωB97M-V at 1 mol/L, from three waters round each.", "cluster": {"centre": "Ge2", "centre's_charge": 0.02, "centre's_neighbours": [{"atoms": "Ge2–H8", "group": "H, which leaves", "length_ang": 1.548, "bond_order": 0.96, "charge": -0.07}, {"atoms": "Ge2–Ge1", "group": "GeH₃", "length_ang": 2.437, "bond_order": 0.99, "charge": 0.28, "angle_from_the_leaving_atom": 109}, {"atoms": "Ge2–Ge3", "group": "GeH₃", "length_ang": 2.438, "bond_order": 0.99, "charge": 0.28, "angle_from_the_leaving_atom": 109}, {"atoms": "Ge2–Ge4", "group": "GeH₃", "length_ang": 2.438, "bond_order": 0.99, "charge": 0.28, "angle_from_the_leaving_atom": 109}], "highest_filled_eV": -9.278, "lowest_empty_eV": 1.232}, "etchant_with_its_waters": {"molecules": "C₄H₁₂N⁺ + OH⁻ + 3 H₂O", "highest_filled_eV": -9.823}}, "mechanism": "direct: no adduct of the new group was found to lie on the path", "lowest_path_found": [{"point": "the reactants' complex", "molecules": "C₄H₁₂N⁺ + Ge₄H₁₀ + OH⁻ + 3 H₂O", "free_energy_at_25_C_kJ_per_mol": {"ωB97M-V": 19.9, "PBE0-D3(BJ)": 21.0, "r²SCAN-D4": 23.7, "LC-ωPBE-D3(BJ)": 17.1, "ωB97M-V in C-PCM": 36.0}, "energy_without_thermal_terms_by_ωB97M-V_kJ_per_mol": -35.1, "centre": "Ge2", "centre's_charge": 0.01, "centre's_neighbours": [{"atoms": "Ge2–H5", "group": "H, which leaves", "length_ang": 1.541, "bond_order": 0.96, "charge": -0.07}, {"atoms": "Ge2–Ge1", "group": "GeH₃", "length_ang": 2.435, "bond_order": 0.99, "charge": 0.28, "angle_from_the_leaving_atom": 108}, {"atoms": "Ge2–Ge3", "group": "GeH₃", "length_ang": 2.438, "bond_order": 0.99, "charge": 0.28, "angle_from_the_leaving_atom": 109}, {"atoms": "Ge2–Ge4", "group": "GeH₃", "length_ang": 2.442, "bond_order": 0.98, "charge": 0.28, "angle_from_the_leaving_atom": 109}], "imaginary_modes_counted_as_real_per_cm": ["2i"]}, {"point": "held point 1", "what": "No lower saddle was found for this part, in which Ge2–O13 forms and Ge2–H5 breaks. In its place this is the structure relaxed with Ge2–H5 held apart, from which DFT falls to the bonded side when it's let go.", "force_left_on_that_bond_eV_per_ang": 0.11, "free_energy_at_25_C_kJ_per_mol": {"ωB97M-V": 109.0, "PBE0-D3(BJ)": 112.4, "r²SCAN-D4": 114.9, "LC-ωPBE-D3(BJ)": 113.1, "ωB97M-V in C-PCM": 120.5}, "energy_without_thermal_terms_by_ωB97M-V_kJ_per_mol": 65.5, "note": "By ωB97M-V, with the thermal terms, it lies under a neighbouring minimum, and so is no barrier from that side.", "centre": "Ge2", "centre's_charge": 0.41, "centre's_neighbours": [{"atoms": "Ge2–H5", "group": "H, which leaves", "length_ang": 3.106, "bond_order": 0.06, "charge": -0.56}, {"atoms": "Ge2–Ge1", "group": "GeH₃", "length_ang": 2.449, "bond_order": 0.96, "charge": 0.26, "angle_from_the_leaving_atom": 83}, {"atoms": "Ge2–Ge3", "group": "GeH₃", "length_ang": 2.444, "bond_order": 0.97, "charge": 0.28, "angle_from_the_leaving_atom": 79}, {"atoms": "Ge2–Ge4", "group": "GeH₃", "length_ang": 2.447, "bond_order": 0.96, "charge": 0.27, "angle_from_the_leaving_atom": 71}, {"atoms": "Ge2–O13", "group": "OH", "length_ang": 1.882, "bond_order": 0.67, "charge": -0.85, "hydrogen_bonds_accepted": 1, "angle_from_the_leaving_atom": 174}]}, {"point": "intermediate 1", "what": "an intermediate with the bond broken and a new group on the centre", "molecules": "Ge₄H₁₀O + C₄H₁₂N⁺ + H⁻ + 3 H₂O", "free_energy_at_25_C_kJ_per_mol": {"ωB97M-V": 111.3, "PBE0-D3(BJ)": 108.7, "r²SCAN-D4": 107.9, "LC-ωPBE-D3(BJ)": 115.6, "ωB97M-V in C-PCM": 110.9}, "energy_without_thermal_terms_by_ωB97M-V_kJ_per_mol": 52.2, "centre": "Ge2", "centre's_charge": 0.44, "centre's_neighbours": [{"atoms": "Ge2–H5", "group": "H, which leaves", "length_ang": 3.493, "bond_order": 0, "charge": -0.61}, {"atoms": "Ge2–Ge1", "group": "GeH₃", "length_ang": 2.45, "bond_order": 0.95, "charge": 0.25, "angle_from_the_leaving_atom": 110}, {"atoms": "Ge2–Ge3", "group": "GeH₃", "length_ang": 2.447, "bond_order": 0.96, "charge": 0.26, "angle_from_the_leaving_atom": 71}, {"atoms": "Ge2–Ge4", "group": "GeH₃", "length_ang": 2.445, "bond_order": 0.96, "charge": 0.26, "angle_from_the_leaving_atom": 134}, {"atoms": "Ge2–O13", "group": "OH", "length_ang": 1.834, "bond_order": 0.75, "charge": -0.85, "hydrogen_bonds_accepted": 1, "angle_from_the_leaving_atom": 40}]}, {"point": "saddle 1", "what": "Between the two ends of its descents, H39 moves from O13 to H5.", "unstable_mode_per_cm": "1305i", "that_mode_mostly_changes": ["H5–H39", "O13–H39"], "free_energy_at_25_C_kJ_per_mol": {"ωB97M-V": 113.8, "PBE0-D3(BJ)": 107.4, "r²SCAN-D4": 101.5, "LC-ωPBE-D3(BJ)": 117.3, "ωB97M-V in C-PCM": 112.0}, "energy_without_thermal_terms_by_ωB97M-V_kJ_per_mol": 61.9, "centre": "Ge2", "centre's_charge": 0.45, "centre's_neighbours": [{"atoms": "Ge2–H5", "group": "H, which leaves", "length_ang": 3.37, "bond_order": 0, "charge": -0.47}, {"atoms": "Ge2–Ge1", "group": "GeH₃", "length_ang": 2.452, "bond_order": 0.94, "charge": 0.24, "angle_from_the_leaving_atom": 112}, {"atoms": "Ge2–Ge3", "group": "GeH₃", "length_ang": 2.451, "bond_order": 0.95, "charge": 0.24, "angle_from_the_leaving_atom": 73}, {"atoms": "Ge2–Ge4", "group": "GeH₃", "length_ang": 2.449, "bond_order": 0.95, "charge": 0.24, "angle_from_the_leaving_atom": 133}, {"atoms": "Ge2–O13", "group": "OH", "length_ang": 1.81, "bond_order": 0.81, "charge": -0.91, "hydrogen_bonds_accepted": 1, "angle_from_the_leaving_atom": 38}], "other_changing_bonds": [{"atoms": "H5–H39", "length_ang": 1.074, "bond_order": 0.45}, {"atoms": "O13–H39", "length_ang": 1.179, "bond_order": 0.45}]}, {"point": "the products' complex", "molecules": "Ge₄H₉O⁻ + C₄H₁₂N⁺ + H₂ + 3 H₂O", "free_energy_at_25_C_kJ_per_mol": {"ωB97M-V": 13.7, "PBE0-D3(BJ)": 17.6, "r²SCAN-D4": 8.2, "LC-ωPBE-D3(BJ)": 15.7, "ωB97M-V in C-PCM": 16.7}, "energy_without_thermal_terms_by_ωB97M-V_kJ_per_mol": -18.7, "centre": "Ge2", "centre's_charge": 0.48, "centre's_neighbours": [{"atoms": "Ge2–H5", "group": "H₂, which leaves", "length_ang": 3.74, "bond_order": 0, "charge": -0.01}, {"atoms": "Ge2–Ge1", "group": "GeH₃", "length_ang": 2.455, "bond_order": 0.94, "charge": 0.22}, {"atoms": "Ge2–Ge3", "group": "GeH₃", "length_ang": 2.462, "bond_order": 0.93, "charge": 0.22}, {"atoms": "Ge2–Ge4", "group": "GeH₃", "length_ang": 2.456, "bond_order": 0.94, "charge": 0.22}, {"atoms": "Ge2–O13", "group": "O", "length_ang": 1.783, "bond_order": 0.88, "charge": -0.95, "hydrogen_bonds_accepted": 3}]}], "barrier": {"at_25_C_kJ_per_mol": {"ωB97M-V": 113.8, "PBE0-D3(BJ)": 112.4, "r²SCAN-D4": 114.9, "LC-ωPBE-D3(BJ)": 117.3, "ωB97M-V in C-PCM": 120.5}, "range_over_the_methods_kJ_per_mol": 8.1, "that_range_as_percent_of_ωB97M-V's_barrier": 7, "by_ωB97M-V_it_runs": "from the separate reactants to saddle 1", "its_parts_by_ωB97M-V_kJ_per_mol": {"energy_in_a_vacuum": 29.9, "the_continuum": 32.0, "zero_point_energy": -5.8, "thermal_enthalpy": 0.3, "minus_T_times_entropy": 57.5}, "the_same_rise_by_the_structures'_B3LYP-D4_kJ_per_mol": 118.6}, "rates": [{"celsius": 25, "barrier_by_ωB97M-V_kJ_per_mol": 113.8, "log10_of_the_rate_per_second_with_1_mol_per_L_of_etchant_with_its_parts_together": {"ωB97M-V": -7.1, "PBE0-D3(BJ)": -6.9, "r²SCAN-D4": -7.3, "LC-ωPBE-D3(BJ)": -7.8, "ωB97M-V in C-PCM": -8.3}}, {"celsius": 80, "barrier_by_ωB97M-V_kJ_per_mol": 124.5, "log10_of_the_rate_per_second_with_1_mol_per_L_of_etchant_with_its_parts_together": {"ωB97M-V": -5.6, "PBE0-D3(BJ)": -5.1, "r²SCAN-D4": -5.5, "LC-ωPBE-D3(BJ)": -6.1, "ωB97M-V in C-PCM": -6.3}}], "another_path": {"mechanism": "direct: no adduct of the new group was found to lie on the path", "points": ["the reactants' complex", {"point": "saddle 2", "what": "Between the two ends of its descents, Ge2–O14 forms, Ge2–H5 breaks, H38 moves from O12 to O6 and H42 moves from O6 to H5.", "unstable_mode_per_cm": "886i", "that_mode_mostly_changes": ["O6–H42", "H5–H42"], "free_energy_at_25_C_kJ_per_mol": {"ωB97M-V": 123.2, "PBE0-D3(BJ)": 119.1, "r²SCAN-D4": 112.3, "LC-ωPBE-D3(BJ)": 126.4, "ωB97M-V in C-PCM": 122.6}, "energy_without_thermal_terms_by_ωB97M-V_kJ_per_mol": 76.1, "centre": "Ge2", "centre's_charge": 0.41, "centre's_neighbours": [{"atoms": "Ge2–H5", "group": "H₂, which leaves", "length_ang": 2.357, "bond_order": 0.12, "charge": -0.33}, {"atoms": "Ge2–Ge1", "group": "GeH₃", "length_ang": 2.443, "bond_order": 0.95, "charge": 0.26, "angle_from_the_leaving_atom": 76}, {"atoms": "Ge2–Ge3", "group": "GeH₃", "length_ang": 2.445, "bond_order": 0.95, "charge": 0.26, "angle_from_the_leaving_atom": 79}, {"atoms": "Ge2–Ge4", "group": "GeH₃", "length_ang": 2.437, "bond_order": 0.97, "charge": 0.28, "angle_from_the_leaving_atom": 79}, {"atoms": "Ge2–O14", "group": "OH", "length_ang": 1.898, "bond_order": 0.63, "charge": -0.93, "hydrogen_bonds_accepted": 0, "angle_from_the_leaving_atom": 177}], "other_changing_bonds": [{"atoms": "H5–H42", "length_ang": 1.008, "bond_order": 0.49}, {"atoms": "O6–H42", "length_ang": 1.262, "bond_order": 0.4}], "other_imaginary_modes_counted_as_real_per_cm": ["8i"]}, "the products' complex"], "barrier_at_25_C_kJ_per_mol": {"ωB97M-V": 123.2, "PBE0-D3(BJ)": 119.1, "r²SCAN-D4": 112.3, "LC-ωPBE-D3(BJ)": 126.4, "ωB97M-V in C-PCM": 122.6}}, "net_reaction": {"about": "That bond's reaction with the neutral reagent, between separate molecules in the continuum with no explicit water, each at 1 mol/L but for water, which is pure. Against eight measured equilibria, ωB97M-V's net reactions are 28 kJ/mol (109%) too favourable for the four in which HF replaces a borate's OH, and 6 (47%) off on average for the rest.", "smiles": "O + [GeH3][GeH]([GeH3])[GeH3] >> [H][H] + [OH][Ge]([GeH3])([GeH3])[GeH3]", "free_energy_at_25_C_kJ_per_mol": {"ωB97M-V": 9.2, "PBE0-D3(BJ)": 14.6, "r²SCAN-D4": 3.7, "LC-ωPBE-D3(BJ)": 13.9, "CCSD(T)": 12.6, "ωB97M-V in C-PCM": 7.8}, "energy_without_thermal_terms_by_ωB97M-V_kJ_per_mol": 23.7}, "other_saddles_or_held_points": {"about": "These are the structures' own B3LYP-D4 energies, with no thermal terms, above the reactants' complex. None is on the paths above.", "list": [{"between": ["the reactants' complex", "a side reaction's product"], "is_a_saddle": true, "energy_kJ_per_mol": 66.5, "changing_bonds_ang": ["Ge–Ge 2.80", "Ge–O 2.04"]}]}, "starts_in_the_search": 8087, "series": ["Ge–H, with H or GeH₃ on the centre, in which what changes is the number of GeH₃ groups on the centre", "Ge–H, with OH or GeH₃ on the centre, in which what changes is the number of GeH₃ groups on the centre", "Ge–H, with F or GeH₃ on the centre, in which what changes is the number of GeH₃ groups on the centre", "Ge–H, with SiH₃ or GeH₃ on the centre, in which what changes is the number of GeH₃ groups on the centre", "M–H with three M′H₃ groups, in which what changes is the elements M and M′", "Ge(GeH₃)₃–H with each etchant"], "structures_ang": {"the separate cluster": ["Ge -1.952 -0.707 1.010", "Ge -0.328 0.468 -0.377", "Ge 1.312 1.591 1.034", "Ge 0.790 -1.099 -1.873", "H -2.678 0.264 1.966", "H -1.239 -1.776 1.866", "H -3.017 -1.417 0.147", "H -1.069 1.530 -1.226", "H 0.633 2.601 1.985", "H 2.067 0.556 1.895", "H 2.350 2.356 0.183", "H 1.827 -0.380 -2.762", "H 1.528 -2.177 -1.052", "H -0.224 -1.810 -2.795"], "the reactants' complex": ["Ge -3.279 1.067 -0.408", "Ge -1.049 1.886 0.122", "Ge -0.769 2.034 2.539", "Ge -0.647 4.083 -0.866", "H -0.024 0.879 -0.437", "O -1.276 -1.604 -2.281", "C -0.382 -1.950 1.479", "N 1.109 -2.075 1.377", "C 1.570 -3.230 2.214", "C 1.752 -0.812 1.866", "C 1.495 -2.307 -0.053", "O 0.684 -0.126 -3.196", "O 2.536 0.972 -1.712", "O -0.960 1.826 -3.766", "H -3.469 -0.385 0.083", "H -3.539 1.096 -1.931", "H -4.350 1.947 0.272", "H -1.669 3.159 3.096", "H 0.692 2.368 2.913", "H -1.155 0.721 3.251", "H 0.742 4.145 -1.536", "H -1.713 4.434 -1.925", "H -0.697 5.173 0.228", "H -0.502 -1.045 -2.626", "H -0.835 -2.877 1.107", "H -0.647 -1.786 2.529", "H -0.702 -1.098 0.871", "H 1.283 -3.042 3.255", "H 1.088 -4.142 1.843", "H 2.660 -3.310 2.126", "H 2.840 -0.927 1.795", "H 1.449 -0.647 2.906", "H 1.413 0.016 1.234", "H 1.014 -3.229 -0.398", "H 1.154 -1.454 -0.648", "H 2.586 -2.398 -0.107", "H -0.319 1.064 -3.559", "H 1.054 -0.522 -3.998", "H 1.826 0.536 -2.294", "H 2.067 1.198 -0.895", "H -1.354 -1.365 -1.346", "H -1.677 1.726 -3.123"], "held point 1": ["Ge 0.142 -0.445 -2.907", "Ge -2.027 -0.599 -1.780", "Ge -2.016 -1.714 0.395", "Ge -3.421 1.404 -1.962", "H -0.838 1.618 0.042", "O -1.183 -4.067 -2.690", "C 1.053 -0.251 2.720", "N 2.233 0.076 1.854", "C 3.466 -0.551 2.430", "C 1.999 -0.453 0.471", "C 2.409 1.563 1.794", "O 0.351 3.465 -1.097", "O -2.912 -1.925 -2.779", "O -2.023 2.203 2.131", "H 1.073 -1.585 -2.438", "H -0.090 -0.616 -4.426", "H 0.857 0.899 -2.673", "H -2.448 -0.768 1.530", "H -0.624 -2.282 0.723", "H -3.016 -2.890 0.332", "H -4.042 1.783 -0.603", "H -4.572 1.117 -2.956", "H -2.613 2.603 -2.494", "H -1.827 -3.320 -2.758", "H 0.163 0.217 2.283", "H 1.240 0.144 3.725", "H 0.935 -1.340 2.750", "H 3.319 -1.637 2.467", "H 4.317 -0.302 1.785", "H 3.621 -0.153 3.440", "H 2.864 -0.199 -0.151", "H 1.874 -1.540 0.530", "H 1.090 0.015 0.076", "H 1.500 2.001 1.365", "H 2.573 1.936 2.812", "H 3.275 1.785 1.160", "H 0.790 3.031 -1.844", "H -0.139 2.710 -0.633", "H -3.037 -1.641 -3.698", "H -0.324 -3.631 -2.583", "H -2.454 1.374 2.387", "H -1.540 1.965 1.273"], "intermediate 1": ["Ge 1.355 2.004 3.333", "Ge -0.127 0.834 1.772", "Ge -1.120 -1.140 2.823", "Ge -1.824 2.352 0.881", "H 1.453 -2.015 0.512", "O 4.761 0.119 1.476", "C -2.104 -1.210 -1.336", "N -1.467 -0.780 -2.624", "C -2.429 -0.992 -3.752", "C -1.104 0.673 -2.541", "C -0.229 -1.592 -2.862", "O 2.870 -1.668 2.502", "O 0.887 0.317 0.334", "O 3.080 1.814 -0.023", "H 0.531 2.596 4.498", "H 2.407 1.044 3.928", "H 2.100 3.163 2.636", "H -1.803 -2.059 1.790", "H -2.196 -0.663 3.825", "H -0.077 -1.963 3.605", "H -1.204 3.294 -0.173", "H -2.393 3.215 2.028", "H -2.994 1.592 0.225", "H 4.108 -0.516 1.851", "H -1.390 -1.045 -0.523", "H -2.359 -2.273 -1.412", "H -3.006 -0.608 -1.176", "H -3.325 -0.389 -3.564", "H -1.946 -0.678 -4.685", "H -2.687 -2.057 -3.795", "H -0.641 0.969 -3.490", "H -2.019 1.249 -2.365", "H -0.403 0.807 -1.710", "H 0.453 -1.447 -2.016", "H -0.516 -2.647 -2.940", "H 0.235 -1.252 -3.795", "H 2.320 -1.140 3.101", "H 2.272 -1.827 1.695", "H 1.135 -0.682 0.400", "H 4.214 0.738 0.944", "H 2.251 1.269 0.091", "H 2.932 2.595 0.533"], "saddle 1": ["Ge 1.355 2.005 3.326", "Ge -0.093 0.829 1.734", "Ge -1.118 -1.113 2.822", "Ge -1.821 2.347 0.892", "H 1.403 -1.910 0.463", "O 4.776 0.099 1.488", "C -2.088 -1.214 -1.339", "N -1.470 -0.768 -2.630", "C -2.426 -1.018 -3.756", "C -1.157 0.696 -2.555", "C -0.206 -1.539 -2.868", "O 2.852 -1.672 2.529", "O 0.920 0.287 0.336", "O 3.088 1.746 -0.028", "H 0.522 2.628 4.470", "H 2.385 1.045 3.962", "H 2.137 3.147 2.637", "H -1.838 -2.032 1.813", "H -2.174 -0.614 3.837", "H -0.093 -1.963 3.602", "H -1.235 3.318 -0.157", "H -2.392 3.191 2.054", "H -2.996 1.592 0.236", "H 4.129 -0.534 1.872", "H -1.378 -1.024 -0.529", "H -2.310 -2.285 -1.411", "H -3.009 -0.641 -1.179", "H -3.343 -0.447 -3.567", "H -1.957 -0.690 -4.691", "H -2.646 -2.092 -3.794", "H -0.707 1.004 -3.506", "H -2.090 1.242 -2.377", "H -0.458 0.858 -1.726", "H 0.475 -1.362 -2.027", "H -0.457 -2.604 -2.935", "H 0.242 -1.192 -3.807", "H 2.327 -1.123 3.132", "H 2.261 -1.788 1.731", "H 1.173 -0.863 0.401", "H 4.222 0.706 0.946", "H 2.248 1.205 0.099", "H 2.944 2.544 0.503"], "the products' complex": ["Ge 1.266 2.709 -1.293", "Ge -0.393 0.995 -1.871", "Ge -2.456 1.440 -0.603", "Ge -0.926 1.165 -4.262", "H 2.793 0.237 -3.678", "O 0.616 -2.147 -3.613", "C -1.479 -0.680 2.728", "N 0.004 -0.547 2.909", "C 0.501 0.615 2.104", "C 0.677 -1.802 2.441", "C 0.314 -0.323 4.358", "O 2.665 -0.748 -0.543", "O 0.242 -0.630 -1.506", "O -1.539 -2.361 -0.673", "H 2.576 2.536 -2.094", "H 0.714 4.119 -1.611", "H 1.633 2.687 0.207", "H -3.332 2.475 -1.349", "H -2.183 2.011 0.806", "H -3.311 0.163 -0.424", "H 0.330 1.025 -5.152", "H -1.928 0.071 -4.700", "H -1.570 2.535 -4.584", "H 0.463 -1.548 -2.813", "H -1.685 -0.838 1.664", "H -1.956 0.244 3.075", "H -1.826 -1.536 3.318", "H 1.585 0.699 2.245", "H -0.004 1.523 2.451", "H 0.270 0.429 1.051", "H 1.759 -1.684 2.568", "H 0.309 -2.641 3.044", "H 0.431 -1.954 1.384", "H 1.401 -0.233 4.471", "H -0.182 0.599 4.682", "H -0.060 -1.180 4.931", "H 1.715 -0.685 -0.892", "H 2.585 -0.635 0.414", "H 3.397 -0.061 -4.031", "H -0.251 -2.537 -3.793", "H -2.298 -1.835 -0.385", "H -0.863 -1.673 -0.981"], "saddle 2": ["Ge -2.273 -0.077 2.079", "Ge -0.283 0.987 3.015", "Ge 1.688 -0.458 3.092", "Ge 0.115 3.317 2.421", "H 0.201 0.786 0.717", "O 2.224 1.018 -0.287", "C 0.306 -2.263 -0.783", "N -0.376 -1.928 -2.076", "C 0.434 -0.907 -2.818", "C -0.508 -3.165 -2.910", "C -1.737 -1.370 -1.789", "O 1.599 2.793 -2.119", "O -0.981 2.260 -1.145", "O -0.714 1.237 4.846", "H -2.892 0.763 0.943", "H -3.352 -0.257 3.176", "H -1.938 -1.474 1.519", "H 1.565 -1.648 2.119", "H 2.974 0.321 2.738", "H 1.865 -1.029 4.520", "H 0.227 4.175 3.705", "H -1.044 3.881 1.575", "H 1.423 3.478 1.622", "H 2.791 1.346 0.428", "H 0.381 -1.349 -0.183", "H -0.294 -3.015 -0.259", "H 1.304 -2.657 -1.009", "H 1.427 -1.328 -3.014", "H 0.515 -0.009 -2.197", "H -0.078 -0.677 -3.760", "H 0.496 -3.560 -3.108", "H -1.007 -2.901 -3.849", "H -1.103 -3.898 -2.353", "H -1.620 -0.468 -1.179", "H -2.222 -1.128 -2.742", "H -2.316 -2.125 -1.245", "H 1.915 3.665 -1.842", "H 1.915 2.155 -1.401", "H -0.146 2.544 -1.579", "H -0.655 1.692 -0.413", "H -0.928 0.389 5.264", "H 1.105 0.884 0.281"]}, "run_times": ["search by a learned potential (OrbMol-v2) plus a model of solvation (42 atoms): 1,477 s on 32 vCPUs (AMD EPYC).", "convergence of saddles, with the descents to their ends, by B3LYP-D4 in C-PCM water, in PySCF, 6 runs (42 atoms): 1,082 to 7,684 s each on 16 vCPUs (AMD EPYC, Intel Xeon).", "relaxation of the lowest candidates by B3LYP-D4 in C-PCM water, in PySCF, 4 runs (42 atoms): 723 to 2,682 s each on 16 vCPUs (AMD EPYC, Intel Xeon).", "vibrations by B3LYP-D4 in C-PCM water, in PySCF, 16 runs (42 atoms): 1,331 to 3,220 s each on 32 vCPUs (AMD EPYC, Intel Xeon).", "def2-TZVPD single points in PySCF, in four functionals in SMD water, and in ωB97M-V also in C-PCM and a vacuum, 9 runs (42 atoms): 851 to 1,272 s each on 16 vCPUs (AMD EPYC, Intel Xeon).", "search by a learned potential (OrbMol-v2) plus a model of solvation, 3 runs (14 to 28 atoms): 23 to 2,044 s each on 16 vCPUs (AMD EPYC).", "relaxation of the lowest candidates by B3LYP-D4 in C-PCM water, in PySCF, 3 runs (14 to 28 atoms): 34 to 419 s each on 8 vCPUs (AMD EPYC, Intel Xeon).", "vibrations by B3LYP-D4 in C-PCM water, in PySCF, 3 runs (14 to 28 atoms): 192 to 659 s each on 16 vCPUs (AMD EPYC).", "search by a learned potential (OrbMol-v2) plus a model of solvation, 2 runs (2 to 3 atoms): 10 to 13 s each on 4 vCPUs (AMD EPYC).", "relaxation of the lowest candidates by B3LYP-D4 in C-PCM water, in PySCF, 2 runs (2 to 3 atoms): 12 to 17 s each on 4 vCPUs (AMD EPYC).", "vibrations by B3LYP-D4 in C-PCM water, in PySCF, 2 runs (2 to 3 atoms): 4 to 7 s each on 4 vCPUs (AMD EPYC).", "def2-TZVPD single points in PySCF, in four functionals in SMD water, and in ωB97M-V also in C-PCM and a vacuum, 5 runs (2 to 28 atoms): 5 to 758 s each on 4 vCPUs (AMD EPYC)."]}